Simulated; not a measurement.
{"formula": "CsHfCl14", "space_group": "P1", "property": "band gap", "method": {"name": "HSE06, without phonons or spin–orbit coupling, but for the values that name the coupling", "program": "dft", "known_error": "We have no test on such magnets, and in our tests on 44 magnetic insulators of 3d metals HSE06 missed the measured gap by 0.7 eV on average."}, "notes": ["HSE06's band edges were sought on its k-mesh, at points where the ground state's bands lie at or near their edges, and where its own levels pointed to a narrower gap. So a place that symmetry doesn't fix is usually taken from those bands, and is only rough.", "That is with the moments along c, and is only an estimate, since a magnet's band edges may be other states in the two methods.", "Coordinates of k are in the reciprocal axes of the conventional cell.", "The remaining notes are on the crystal's structure and ground state.", "r²SCAN+rVV10 can choose the wrong magnetic order, or give one to a crystal that really has none."], "caution": "The crystal's structure or ground state is in some doubt; see the notes after the results.", "structure": {"cell": {"a": 7.98, "b": 7.078, "c": 9.259, "alpha": 87.04, "beta": 109.45, "gamma": 101.15}, "sites": [["Cs", "1a", 0, 0, 0], ["Hf", "1a", 0.3674, 0.5976, 1.0202], ["Cl", "1a", 0.1174, 0.773, 0.5268], ["Cl", "1a", 0.2478, 0.3824, 0.7778], ["Cl", "1a", 0.4075, 0.2933, 1.1644], ["Cl", "1a", 0.3357, 0.8809, 0.8601], ["Cl", "1a", 0.4027, 0.7716, 0.2408], ["Cl", "1a", 0.4932, 0.3425, 0.472], ["Cl", "1a", 0.5595, 0.3856, 0.7001], ["Cl", "1a", 0.6684, 0.6123, 1.0122], ["Cl", "1a", 0.7961, 0.1991, 0.2629], ["Cl", "1a", 0.6024, -0.1047, 0.6677], ["Cl", "1a", 0.8178, 0.8568, 0.6111], ["Cl", "1a", 1.0675, 0.2379, 0.3522], ["Cl", "1a", 0.9384, 0.7026, 0.315], ["Cl", "1a", 1.0357, 0.5004, 0.9508]], "relaxed_in": "r²SCAN+rVV10", "starting_structure": "a calculated one from the Alexandria database"}, "values": {"band_gap_eV": 1.43, "gap_type": "direct", "valence_top_at": "near k = (0.35, −0.13, 0.23)", "conduction_bottom_at": "near k = (0.35, −0.13, 0.23)", "least_direct_gap_eV": 1.43, "band_gap_with_spin_orbit_eV": 1.41, "sizes_of_the_largest_moments_within_atomic_spheres_μB": {"Cl": 0.47}}, "ground_state": {"method": "r²SCAN+rVV10", "program": "dft", "energy_above_hull_meV_per_atom": 77, "band_gap_eV": 0.56, "band_gap_with_spin_orbit_eV": 0.55, "magnetic_order": "ferromagnetic", "kind_of_order_is_decided_in_this_method": false}, "notes_on_the_results": {"notes": ["Both edges belong to the minority spin.", "The valence bands are as high at a point near k = (0.42, −0.08, 0.33), to within 0.01 eV.", "The conduction bands are as low at a point near k = (0.34, 0.19, −0.01), to within 0.01 eV.", "The gap with spin–orbit coupling is HSE06's, less the 0.02 eV that the coupling takes from the gap in r²SCAN+rVV10 on this structure.", "The remaining notes are on the crystal's structure and ground state.", "The crystal's relaxation moved far from the starting structure.", "The magnetic order is undecided, since the lowest states are too close to rank with confidence. The spins lie 7.1 Å or more apart and hardly couple, so they would be paramagnetic at all but the lowest temperatures."]}, "run_times": {"this_property": ["HSE06 single point with band energies (16 atoms, 18 k-points, bands at 10 k-points, spin-polarised): 2.5 min on 16 vCPUs (Intel Xeon)."]}}